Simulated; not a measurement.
{"formula": "Rh7PtGa4", "space_group": "P-1", "property": "plasma frequency and Fermi velocity", "method": {"name": "r²SCAN", "program": "The DFT code and BoltzTraP2 26.3.1", "known_error": "In our tests on 28 metals, its plasma frequencies missed the measured ones by 13% in the median and were mostly too high, most of all in the magnets Fe and FeSn, at 1.7 and 2.6 times the measured."}, "notes": ["BoltzTraP2 interpolated the bands from 14860 irreducible k-points. The sums over the Fermi surface are at 300 K, without spin–orbit coupling. The plasma frequency is Drude's, unscreened. All electrons are taken to have one mean free path λ, which isn't calculated. Correlations that make electrons heavier are left out."], "values": {"plasma_frequency_eV": 3.61, "rms_fermi_velocity_1e5_m_per_s": 3.13, "resistivity_times_mean_free_path_1e-16_ohm_m2": 13.0, "lowest_plasma_frequency_eV": 2.88, "highest_plasma_frequency_eV": 4.09, "resistivity_times_mean_free_path_along_best_axis_1e-16_ohm_m2": 10.9, "resistivity_times_mean_free_path_along_worst_axis_1e-16_ohm_m2": 17.4}, "structure": {"cell": {"a": 4.752, "b": 5.346, "c": 7.158, "alpha": 72.12, "beta": 76.55, "gamma": 89.39}, "sites": [["Rh", "1a", 0, 0, 0], ["Rh", "2i", 0.2026, 0.3764, 0.3641], ["Rh", "2i", 0.287, 0.9107, 0.6636], ["Rh", "2i", 0.4924, 0.7431, 0.0018], ["Pt", "1c", 0, 0.5, 0], ["Ga", "2i", 0.2166, 0.8954, 0.3173], ["Ga", "2i", 0.2907, 0.4034, 0.6859]], "relaxed_in": "r²SCAN", "starting_structure": "a calculated one from the Alexandria database"}, "ground_state": {"method": "r²SCAN", "program": "dft", "energy_above_hull_meV_per_atom": 88, "magnetic_order": "none"}, "notes_on_the_results": {"notes": ["The plasma frequency is 4.09 eV at 6° from [110], 3.76 at 11° from [1−10] and 2.88 at 4° from the normal to the ab plane, with a root mean square of 3.61. On their own k-mesh, these sums have 0.72 states per eV and atom at the Fermi level.", "The resistivity times λ is 10.9 × 10⁻¹⁶ Ω m² at 11° from [110], 12.4 at 3° from [1−10] and 17.4 at 10° from the normal to the ab plane, with a harmonic mean of 13.0."]}, "run_times": {"this_property": ["r²SCAN single point with band energies, 27 runs (12 atoms, 280 k-points): from 24 s (bands at 242 k-points) to 1.8 min (bands at 1,062 k-points) on 16 vCPUs (Intel Xeon), summing to 24 min.", "BoltzTraP2, band interpolation and Boltzmann transport, 3 runs (12 atoms, 9 bands): from 3 s (242 irreducible k-points) to 12 s (1,850 irreducible k-points) on 4 vCPUs (AMD EPYC), summing to 19 s.", "BoltzTraP2, band interpolation and Boltzmann transport, 2 runs (12 atoms, 9 bands): 46 s (5,101 irreducible k-points) and 5.5 min (14,860 irreducible k-points) on 32 vCPUs (AMD EPYC).", "Together these used 9.7 vCPU-hours."]}}